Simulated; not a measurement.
{"formula": "TlPb2LaS4", "space_group": "P2/m", "property": "relaxed structure and formation energy", "method": {"name": "r²SCAN+rVV10", "program": "dft"}, "notes": ["A learned potential took the relaxation's first steps, and DFT finished it. No distortion of lower symmetry was looked for, except any that an order of spins or orbitals brings, so the crystal may be unstable against one.", "The values with spin–orbit coupling rest on a further run, with no atom moved. All the others leave it out. In our tests on four compounds of Pb, formation energies lay 0.12 eV per atom below measured enthalpies on average without the coupling, and 0.03 below with it.", "The hull is built from a list of measured and predicted phases of these elements, in the same method. Most of those were relaxed by a learned potential and then loosely by DFT, which in a few left the potential's cell as it was.", "Without spin–orbit coupling, which lowers free atoms of Tl, Pb, Bi and Po, the cohesive energy is too high.", "A label such as Pb1 counts that element's sites, in the structure's order.", "Our list of phases has no other structure of this formula, so none was compared.", "Its two gaps alone don't show whether spin–orbit coupling has inverted the bands.", "Without spin–orbit coupling, the gap in r²SCAN+rVV10 of a compound of Pb, Bi or Po can be far wider than the real one, as it is in PbTe and Bi₂Te₃.", "With spin–orbit coupling a gap in r²SCAN+rVV10 is usually too narrow, unless the bands are inverted, so it needn't be nearer the real one than the gap without."], "structure": {"cell": {"a": 7.292, "b": 4.243, "c": 7.38, "beta": 108.7}, "sites": [["Tl", "1a", 0, 0, 0], ["Pb", "1e", 0.5, 0.5, 0], ["Pb", "1g", 0.5, 0, 0.5], ["La", "1f", 0, 0.5, 0.5], ["S", "2m", 0.245, 0, 0.734], ["S", "2n", 0.2551, 0.5, 0.2715]], "relaxed_in": "r²SCAN+rVV10", "before_relaxation": {"source": "a calculated one from the Alexandria database", "space_group": "P2/m", "cell": {"a": 7.344, "b": 4.28, "c": 7.448, "beta": 108.67}, "sites": [["Tl", "1a", 0, 0, 0], ["Pb", "1e", 0.5, 0.5, 0], ["Pb", "1g", 0.5, 0, 0.5], ["La", "1f", 0, 0.5, 0.5], ["S", "2m", 0.2432, 0, 0.7321], ["S", "2n", 0.2539, 0.5, 0.2731]]}}, "values": {"formation_energy_eV_per_atom": -1.15, "energy_above_hull_meV_per_atom": 58, "cohesive_energy_eV_per_atom": 4.29, "band_gap_eV": 0.93, "gap_is_direct": false, "least_direct_gap_eV": 0.96, "density_g_per_cm3": 6.8, "volume_Å3_per_atom": 27.04, "magnetic_order": "none", "formation_energy_with_spin_orbit_eV_per_atom": -1.071, "band_gap_with_spin_orbit_eV": 0.5, "least_direct_gap_with_spin_orbit_eV": 0.56, "dimensions_of_bonding": 3, "is_polar": false, "nearest_neighbours_Å": {"La–S": 2.88, "Pb–S": 2.92, "Tl–S": 3.05}, "neighbours": {"Tl": "6 S (2 at 3.05 and 4 at 3.10 Å) [TlS₆ octahedron, angles 86 to 94°]", "Pb1": "6 S at 3.08 Å [PbS₆ octahedron, angles 87 to 93°]", "Pb2": "6 S (2 at 2.92 and 4 at 2.93 Å) [PbS₆ octahedron]", "La": "6 S (2 at 2.88 and 4 at 2.95 Å) [LaS₆ octahedron]", "S1": "3 Pb (1 at 2.92 and 2 at 3.08 Å), 2 La at 2.95 Å and 1 Tl at 3.05 Å", "S2": "1 La at 2.88 Å, 3 Pb (2 at 2.93 and 1 at 3.08 Å) and 2 Tl at 3.10 Å"}, "lowest_mixture_of_other_formulas": [{"formula": "PbS", "space_group": "Fm-3m", "share_of_atoms": 0.5, "formation_energy_eV_per_atom": -0.671, "structure_is_from": "the Materials Project"}, {"formula": "TlLa5S8", "space_group": "I-4", "share_of_atoms": 0.35, "formation_energy_eV_per_atom": -2.313, "structure_is_from": "the Materials Project"}, {"formula": "Tl2S", "space_group": "P3", "share_of_atoms": 0.15, "formation_energy_eV_per_atom": -0.418, "structure_is_from": "the Materials Project"}], "energy_above_that_mixture_meV_per_atom": 58}, "notes_on_the_results": {"notes": ["Through its 6 S, Tl shares edges with 2 Tl, 6 Pb and 4 La, and corners with 6 Pb. Through its 6 S, Pb1 shares edges with 4 Tl, 6 Pb and 2 La, and corners with 6 La. Through its 6 S, Pb2 shares edges with 2 Tl, 6 Pb and 4 La, and corners with 6 Tl. Through its 6 S, La shares edges with 4 Tl, 6 Pb and 2 La, and corners with 6 Pb.", "The formation energy is relative to hcp Tl, fcc Pb, double hcp La and orthorhombic S₈.", "No moments survive from a start with parallel spins.", "The band gap is indirect, from Γ to a point near k = (0.24, 0, 0.18). The least direct gap lies at Γ. Here k is in the reciprocal axes of the conventional cell."], "on_the_method": {"known_error": "On compounds with a large volume per atom in our tests, it missed measured formation enthalpies by 0.06 eV per atom and volumes by 1.7% on average. Its competing phases and elements may have used any of our builds. Put on one zero, their energies agreed within 0.13 meV per atom in nine of ten, but about one magnetic run in fifty ended in another state."}}, "run_times": {"relaxation_and_ground_state": ["The learned potential PET-MAD, first guess at the structure, which DFT may not use (8 atoms): 15 s on 4 vCPUs (AMD EPYC).", "r²SCAN+rVV10 single point, 2 runs (8 atoms): 6 s (54 k-points) and 16 s (48 k-points, spin-polarised) on 4 vCPUs (Intel Xeon).", "r²SCAN+rVV10 single point (8 atoms, 256 k-points): 13 s on 16 vCPUs (Intel Xeon).", "r²SCAN+rVV10 relaxation, 2 runs (8 atoms): 14 s (180 k-points, 4 steps) and 17 s (96 k-points, 6 steps) on 16 vCPUs (Intel Xeon).", "r²SCAN+rVV10 single point with band energies (8 atoms, 120 k-points, bands at 184 k-points): 13 s on 16 vCPUs (Intel Xeon).", "r²SCAN+rVV10 single point with band energies (8 atoms, 120 k-points, bands at 15 k-points): 10 s on 4 vCPUs (Intel Xeon).", "r²SCAN+rVV10+SOC single point with band energies, 2 runs (8 atoms, 54 k-points): 11 s (bands at 9 k-points) and 15 s (with a search for the band edges over many further k-points) on 16 vCPUs (Intel Xeon).", "Together these used 25 vCPU-minutes."]}}